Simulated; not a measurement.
{"step": "Si–O + H₂ → Si–H + H–O", "site": "one of the stack's own Si–O bonds", "place": "1.4 Å into the amorphous SiO₂ from interface 2, the N face, (000-1), of GaN under SiO₂", "stack": "SiO₂ on the polar faces of GaN", "model": "The clean cell has 266 atoms and is 11.5 × 11.5 Å in the plane. It repeats 12 Å of GaN and 13 Å of amorphous SiO₂, with no vacuum. In the plane the GaN has r²SCAN's lattice constant (a = 3.184 Å). The film is one small, fully bonded network of about 2.3 g/cm³, which stands in for the glass. Interface 1 has 12 Ga–O bonds to the film. Interface 2 has seven N–Si and four N–Ga bonds to the film, with four Ga atoms in the film beside it. Both faces' bonding was chosen by counting electrons, to fill every bond and to offset the crystal's polarisation. The cell has one threefold Ga atom and three threefold O atoms. The cell is one of 48 networks that were annealed by switching bonds under a model of springs, with six H atoms on chosen sorts of site. The learned potential PET-MAD relaxed the lowest, and r²SCAN chose among eight for a low energy, a clean gap, a small field in the channel and a usual density. The cell was aged until 47 anneals and pushes with PET-MAD proposed nothing that r²SCAN put 0.01 eV lower. r²SCAN then relaxed its atoms and its period. A real interface has many local structures, and this is only one.", "method": "Plane-wave PAW DFT in our DFT code, with waves that fade out about a cutoff of 510 eV and end at 561, the one k-point (¼, ¼, ¼) and 0.01 eV of Gaussian smearing. A model of springs sketched routes for this step, with its possible partners and the sides from which they meet. PET-MAD and another learned potential followed those, and proposed 2 routes. The meta-GGA r²SCAN took a single point at each one's top, and relaxed the ends of each, with all atoms free in a fixed lattice. It ran a climbing-image nudged elastic band of five inner images on 1 of them. The screened hybrid HSE06 then relaxed that route's ends and band again. The values in the double range-separated hybrid HISS are single points on HSE06's structures. The values in r²SCAN+rVV10 and the GGA RPBE are single points on r²SCAN's structures. The periodic images of each stage's fitted dipole are removed by this study's own model of layered dielectrics. Every functional's start, top and end were solved with a search for lower electronic states. This is one step at one site of one model, and another mechanism can be lower. The energies have no vibrations, tunnelling or temperature.", "known_errors": "Against 10 measured activation energies of H₂'s reaction with dangling bonds and of the H's loss, with zero-point terms, HSE06 was 0.35 eV off on average (16% of their size). That missed our marks, but beat predicting no change between like cases. The others' mean misses were: HISS 0.36 eV (17%), r²SCAN 0.39 eV (18%). At the Si and Ge of a channel, its barriers counted from H₂ in the gas were on average 0.33 eV too low (21%), and its energies to free an H atom 0.48 eV too high (18%). Some of the measured barriers count from H₂ dissolved in the oxide, which could move that first error by 0.1 eV (6%) either way. Those are all in Si, SiGe, SiC or SiO₂, and no other material's, passivant's or step's energy was checked. In 162 cases drawn at random, a wider search from another seed found a top over 0.1 eV lower in r²SCAN for 11, by up to 1.05 eV (65% of its barrier). In 124 cases, VASP's r²SCAN barrier on the same structures differed by 0.01 eV on average (0.9%).", "notes": ["In HSE06 and r²SCAN the step between the relaxed ends differs from its name, as Si179–O246 also forms.", "In HSE06 and r²SCAN an atom over 5 Å away moves by over 0.4 Å between the ends, so the energies may include a change in the stack itself."], "conventions": "The reaction energy is the end's less the start's. Each is this route's own local minimum, with the reactants or the products side by side, and their lowest form can lie well under it. Atoms keep their numbers in the clean stack, but for added ones and the site's own H, which follow those, and z runs across the layers. Each near atom is given in one periodic image, so a bond may cross the cell's edge. An IAO charge is an atom's charge in our DFT code's intrinsic atomic orbitals.", "bonds_in_HSE06": {"broken": ["Si192–O251", "H267–H268"], "formed": ["Si179–O246", "Si192–H267", "O251–H268"]}, "barrier_eV": {"HSE06": 3.02, "HISS": 3.24, "r²SCAN": 3.01, "r²SCAN+rVV10": 2.99, "RPBE": 2.92}, "reverse_barrier_eV": {"HSE06": 1.44, "HISS": 1.62, "r²SCAN": 1.29, "r²SCAN+rVV10": 1.25, "RPBE": 1.32}, "reaction_energy_eV": {"HSE06": 1.57, "HISS": 1.62, "r²SCAN": 1.73, "r²SCAN+rVV10": 1.74, "RPBE": 1.6}, "eV over the neutral site alone and H₂ in the gas": {"start": {"HSE06": 0.05, "HISS": 0.02, "r²SCAN": -0.01, "r²SCAN+rVV10": -0.11, "RPBE": 0.2}, "top": {"HSE06": 3.06, "HISS": 3.26, "r²SCAN": 3.0, "r²SCAN+rVV10": 2.88, "RPBE": 3.11}, "end": {"HSE06": 1.62, "HISS": 1.64, "r²SCAN": 1.72, "r²SCAN+rVV10": 1.64, "RPBE": 1.8}}, "agreement_of_the_functionals": {"spread_of_the_barrier": "0.32 eV, or 11% of HSE06's barrier", "all_give_the_reaction_energy_one_sign": true}, "paths": {"HSE06": {"distance_along_it_angstrom": [0.0, 2.63, 4.92, 7.39, 9.73, 12.3, 14.0], "uncorrected_energy_eV": [0.0, 0.02, 0.34, 3.02, 2.1, 1.68, 1.57], "lengths_angstrom": {"Si179–O246": [2.65, 2.64, 2.65, 2.44, 2.1, 1.89, 1.9], "Si192–O251": [1.65, 1.65, 1.65, 2.04, 2.8, 3.0, 2.93], "Si192–H267": [4.31, 4.03, 3.14, 1.6, 1.42, 1.43, 1.43], "O251–H268": [3.55, 3.06, 2.52, 1.13, 0.96, 0.96, 0.96], "H267–H268": [0.74, 0.74, 0.74, 1.03, 2.27, 2.65, 2.42]}}, "r²SCAN": {"distance_along_it_angstrom": [0.0, 2.64, 4.53, 7.18, 9.52, 12.1, 13.74], "uncorrected_energy_eV": [0.0, 0.04, 0.29, 3.01, 2.16, 1.82, 1.73], "lengths_angstrom": {"Si179–O246": [2.67, 2.66, 2.69, 2.45, 2.17, 1.89, 1.91], "Si192–O251": [1.65, 1.65, 1.65, 2.09, 2.93, 3.0, 2.94], "Si192–H267": [4.31, 3.98, 3.27, 1.59, 1.41, 1.43, 1.43], "O251–H268": [3.62, 3.12, 2.51, 1.13, 0.96, 0.96, 0.96], "H267–H268": [0.74, 0.74, 0.74, 1.03, 1.99, 2.68, 2.41]}}}, "hydrogen's_vibrations_in_r²SCAN": {"moving_atoms_with_all_others_held": ["H267", "H268"], "harmonic_modes_per_cm": {"start": [139, 207, 227, 305, 323, 4408], "top": ["341i", 760, 1205, 1365, 1914, 2067], "end": [401, 815, 852, 1032, 2461, 3690], "H₂ in the gas": [4437]}, "zero_point_energy_to_add_eV": {"barrier": {"H": 0.105, "D": 0.075}, "top_over_H₂_in_the_gas": {"H": 0.18, "D": 0.13}, "reverse_barrier": {"H": -0.12, "D": -0.085}, "reaction_energy": {"H": 0.226, "D": 0.16}}}, "rates": {"about": "Estimates as (kT/h) exp(−barrier/kT), with any zero-point term above, and with no entropy or tunnelling. They are for atoms that already lie as at that end, so the supply of a reactant isn't in them. A barrier under 0.15 eV has none, nor has a path with no top between its ends, or an end that is held or that lies over a dip. The isotope ratio is from the harmonic partition functions of the modes above. An error of 0.1 eV is a factor of 18 at 125 °C, and of 6 at 400 °C.", "forward at 125 °C": {"log10_per_second": {"HSE06": -26.6, "HISS": -29.4, "r²SCAN": -26.5, "r²SCAN+rVV10": -26.3, "RPBE": -25.4}, "spread_in_decades": 4.0, "rate_over_that_with_D_for_every_moving_H": 1.1}, "forward at 400 °C": {"log10_per_second": {"HSE06": -10.2, "HISS": -11.9, "r²SCAN": -10.2, "r²SCAN+rVV10": -10.0, "RPBE": -9.5}, "spread_in_decades": 2.4, "rate_over_that_with_D_for_every_moving_H": 1.6}, "reverse at 125 °C": {"log10_per_second": {"HSE06": -3.8, "HISS": -6.1, "r²SCAN": -1.9, "r²SCAN+rVV10": -1.4, "RPBE": -2.3}, "spread_in_decades": 4.7, "rate_over_that_with_D_for_every_moving_H": 3.5}, "reverse at 400 °C": {"log10_per_second": {"HSE06": 3.3, "HISS": 1.9, "r²SCAN": 4.4, "r²SCAN+rVV10": 4.7, "RPBE": 4.2}, "spread_in_decades": 2.8, "rate_over_that_with_D_for_every_moving_H": 2.4}}, "electrons_in_HSE06": {"gap of GaN, eV": 3.21, "start": {"iao_charges": {"H267": -0.01, "H268": 0.0, "Si192": 1.72, "O251": -0.87}}, "top": {"iao_charges": {"H267": -0.17, "H268": 0.32, "Si192": 1.52, "O251": -0.8}}, "end": {"iao_charges": {"H267": -0.18, "H268": 0.42, "Si192": 1.49, "O251": -0.8}}}, "ends_in_HSE06": {"start": [{"atom": "H267", "bonds_angstrom": {"H268": 0.744}}, {"atom": "H268", "bonds_angstrom": {"H267": 0.744}}, {"atom": "Si192", "bonds_angstrom": {"O255": 1.602, "O253": 1.616, "O251": 1.651, "N13": 1.799}, "bond_angles_degrees": [98.9, 101.5, 103.4, 110.4, 118.7, 119.6]}, {"atom": "O251", "bonds_angstrom": {"Si206": 1.644, "Si192": 1.651}, "bond_angles_degrees": [119.1]}], "end": [{"atom": "H267", "bonds_angstrom": {"Si192": 1.435}}, {"atom": "H268", "bonds_angstrom": {"O251": 0.96}}, {"atom": "Si192", "bonds_angstrom": {"H267": 1.435, "O253": 1.619, "O255": 1.628, "N13": 1.785}, "bond_angles_degrees": [102.0, 104.2, 105.0, 107.7, 114.8, 121.6]}, {"atom": "O251", "bonds_angstrom": {"H268": 0.96, "Si206": 1.612}, "bond_angles_degrees": [113.5]}]}, "near_atoms_in_HSE06_angstrom": {"start": {"H268": [-0.82, 2.22, -1.86], "H267": [-0.75, 1.7, -2.39], "O251": [-0.12, 0.06, 0.86], "Si192": [1.43, 0.54, 1.14], "Si206": [-1.36, 1.05, 1.31], "O172": [1.27, -2.1, 0.84], "O255": [1.22, 2.13, 1.03], "Ga169": [-0.49, -2.5, 1.17], "O160": [-1.37, 2.46, 0.65], "O253": [2.55, 0.24, 0.01], "O257": [1.53, 0.07, -2.36], "O170": [-2.16, -2.01, 0.7], "O246": [-2.82, 0.41, 1.02], "N13": [1.85, 0.35, 2.88], "Si188": [2.68, 0.83, -1.51], "N11": [-1.2, 1.15, 3.07], "N8": [-0.36, -1.97, 3.12], "O240": [2.39, 2.42, -1.33], "Si209": [-3.31, -1.12, 1.3], "Si208": [1.35, 3.66, 1.46], "Ga27": [0.59, 1.69, 3.7], "O232": [-0.48, -0.13, -4.12], "Ga26": [1.4, -1.42, 3.64], "O249": [-3.85, 2.41, -0.35], "O217": [1.05, 4.55, -2.46], "Si179": [-4.78, 2.18, 0.98], "O236": [-3.1, 3.54, -2.8]}, "top, those over 0.1 Å from the start": {"H268": [0.0, 0.0, 0.0], "H267": [0.89, 0.13, -0.5], "O251": [-0.48, -0.08, 1.02], "Si192": [1.5, 0.39, 0.95], "Si206": [-1.6, 1.06, 1.4], "O172": [1.25, -1.88, 0.88], "O255": [1.14, 1.99, 0.96], "Ga169": [-0.6, -2.41, 1.21], "O160": [-1.46, 2.42, 0.67], "O253": [2.97, 0.35, 0.11], "O257": [1.84, 0.07, -2.37], "O170": [-2.31, -2.0, 0.71], "O246": [-3.07, 0.45, 1.06], "N13": [1.78, 0.31, 2.81], "Si188": [2.94, 0.88, -1.47], "N11": [-1.33, 1.15, 3.13], "O240": [2.53, 2.44, -1.33], "Si209": [-3.47, -1.13, 1.31], "Si208": [1.27, 3.54, 1.39], "Ga27": [0.52, 1.63, 3.64], "O232": [-0.31, -0.09, -4.07], "O236": [-2.95, 3.63, -2.76]}, "end, those over 0.1 Å from the start": {"H268": [-1.26, 0.02, -0.62], "H267": [0.45, -0.31, 1.06], "O251": [-0.96, 0.85, -0.25], "Si192": [1.57, 0.57, 1.2], "Si206": [-1.67, 1.23, 1.15], "O172": [1.29, -2.34, 0.73], "O255": [0.93, 2.06, 1.07], "O160": [-2.22, 2.71, 1.12], "O253": [2.7, 0.41, 0.05], "O170": [-1.92, -1.48, 0.74], "O246": [-3.23, 0.56, 1.08], "N13": [1.97, 0.39, 2.93], "N11": [-1.17, 1.09, 2.89], "O240": [2.26, 2.46, -1.35], "Si208": [1.26, 3.59, 1.47], "O249": [-3.91, 2.16, -0.65], "O217": [0.95, 4.59, -2.49], "Si179": [-4.49, 1.97, 0.9], "O236": [-3.14, 3.63, -2.86]}}, "run_times": ["r²SCAN relaxation in our DFT code (266 atoms): 59 s on 16 vCPUs (AMD EPYC).", "r²SCAN single point with a search for lower states in our DFT code (266 atoms): 203 s on 16 vCPUs (AMD EPYC).", "sketches of the reaction's routes from a model of springs: 7 s on 2 vCPUs (AMD EPYC).", "searches for saddles and their ends with a learned potential, and not DFT (268 atoms): 70 s on one shared H100.", "r²SCAN single point in our DFT code, 2 runs (268 atoms): 92 to 155 s each on 16 vCPUs (Intel Xeon, Intel Xeon Platinum 8488C).", "r²SCAN relaxation of a reaction's end in our DFT code, 4 runs (268 atoms): 98 to 179 s each on 16 vCPUs (AMD EPYC, Intel Xeon, Intel Xeon 6975P-C).", "search of the reaction's routes with the learned potential PET-MAD (268 atoms): 1,054 s on 16 vCPUs (AMD EPYC).", "r²SCAN elastic band in our DFT code (268 atoms): 4,880 s on 16 vCPUs (Intel Xeon).", "r²SCAN single point with a search for lower states in our DFT code, 3 runs (268 atoms): 13 s each on one H100.", "HSE06 relaxation in our DFT code (266 atoms): 371 s on 16 vCPUs (AMD EPYC).", "HSE06 single point with a search for lower states in our DFT code (266 atoms): 41 s on one H200.", "HSE06 relaxation of a reaction's end in our DFT code, 2 runs (268 atoms): 15 to 16 s each on one H100.", "HSE06 elastic band in our DFT code (268 atoms): 178 s on one H100.", "HSE06 single point with a search for lower states in our DFT code, 3 runs (268 atoms): 39 to 40 s each on one H100.", "HISS single point with a search for lower states in our DFT code, 3 runs (268 atoms): 54 to 55 s each on one H100.", "HISS single point with a search for lower states in our DFT code (266 atoms): 93 s on one H200.", "RPBE single point with a search for lower states in our DFT code, 3 runs (268 atoms): 11 to 12 s each on one H100.", "RPBE single point with a search for lower states in our DFT code (266 atoms): 166 s on 16 vCPUs (AMD EPYC).", "r²SCAN+rVV10 single point with a search for lower states in our DFT code, 3 runs (268 atoms): 13 s each on one H100.", "r²SCAN+rVV10 single point with a search for lower states in our DFT code (266 atoms): 204 s on 16 vCPUs (AMD EPYC).", "r²SCAN displacements of hydrogen in our DFT code, 3 runs (268 atoms): 457 to 568 s each on 16 vCPUs (Intel Xeon 6975P-C)."]}